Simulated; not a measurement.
{"formula": "UB2O6", "space_group": "C2/c", "property": "Seebeck coefficient against doping and temperature", "of": {"carriers": "holes"}, "method": {"name": "Boltzmann equation at a constant relaxation time, on HSE06's bands with spin–orbit coupling, as our own script fitted them to its levels and r²SCAN's", "program": "The DFT code and BoltzTraP2 26.3.1", "known_error": "In our only tests with gaps over 1 eV in r²SCAN, on three oxides and TiCoSb, whose gaps reach 2.2 eV, it fell short of all 14 measured coefficients, typically by a third. Our checks add no k-points between the lines that a note describes, so a value can occasionally be off by several times what they show, above all where many bands cross near an edge, as in a supercell."}, "notes": ["Each mass is that of one parabolic band with as many holes and the same conductivity or Seebeck coefficient.", "The values without an axis are for grains of all orientations side by side. In so low a symmetry the axes are the conductivity's principal ones, which are found anew at each doping and temperature.", "While one sign of carrier conducts, the coefficient depends on how the relaxation time changes with energy, and not on its length. The second set of values has scattering in proportion to the density of states, which in doped crystals missed measurements by more, nearly always falling short, and sometimes had the wrong sign.", "Doping only moves the Fermi level in the static crystal's bands, which is crude at 10²¹ per cm³. Phonon drag and polarons are left out, and whether the crystal can be so doped or so heated isn't calculated.", "The remaining notes are on the crystal's structure and ground state.", "Where empty 5f levels set the gap, that in r²SCAN+rVV10 can be far narrower than a hybrid functional's, and we haven't tested it against measurement.", "With spin–orbit coupling a gap in r²SCAN+rVV10 is usually too narrow, so it needn't be nearer the real one than the gap without."], "caution": "Some of these results are doubtful; see the notes after them.", "values": {"net_doping_per_cm3": [1e+18, 1e+19, 1e+20, 1e+21], "seebeck_coefficient_microvolt_per_K": {"300 K": [687, 489, 294, 121], "600 K": [770, 572, 374, 182], "900 K": [808, 610, 412, 216]}, "seebeck_coefficient_with_scattering_by_density_of_states_microvolt_per_K": {"300 K": [626, 428, 235, 75], "600 K": [724, 526, 329, 147], "900 K": [777, 578, 381, 190]}, "seebeck_coefficient_by_axis_microvolt_per_K": {"best conducting": {"300 K": [690, 492, 297, 125], "600 K": [776, 578, 380, 189], "900 K": [815, 617, 418, 222]}, "second": {"300 K": [695, 497, 302, 117], "600 K": [757, 559, 360, 162], "900 K": [788, 590, 391, 192]}, "third": {"300 K": [641, 442, 246, 84], "600 K": [746, 548, 352, 176], "900 K": [806, 607, 410, 221]}}, "conductivity_over_relaxation_time_1e18_per_ohm_m_s": {"300 K": [0.0066, 0.066, 0.65, 5.6], "600 K": [0.005, 0.05, 0.5, 4.5], "900 K": [0.0041, 0.041, 0.41, 3.8]}, "conductivity_over_relaxation_time_by_axis_1e18_per_ohm_m_s": {"best conducting": {"300 K": [0.013, 0.13, 1.3, 11], "600 K": [0.011, 0.11, 1.1, 9.7], "900 K": [0.009, 0.09, 0.89, 8.4]}, "second": {"300 K": [0.0048, 0.048, 0.47, 4.3], "600 K": [0.0036, 0.036, 0.35, 3.2], "900 K": [0.0027, 0.027, 0.27, 2.4]}, "third": {"300 K": [0.0017, 0.017, 0.16, 0.9], "600 K": [0.00094, 0.0093, 0.091, 0.74], "900 K": [0.00072, 0.0072, 0.071, 0.65]}}, "fermi_level_below_the_valence_band_top_eV": {"300 K": [-0.14, -0.08, -0.02, 0.06], "600 K": [-0.35, -0.23, -0.11, 0.03], "900 K": [-0.57, -0.39, -0.21, -0.02]}, "conductivity_mass_in_electron_masses": {"300 K": [4.3, 4.3, 4.4, 5.1], "600 K": [5.6, 5.6, 5.7, 6.2], "900 K": [6.8, 6.8, 6.9, 7.3]}, "seebeck_mass_in_electron_masses": {"300 K": [4.5, 4.5, 4.5, 4.5], "600 K": [4.3, 4.3, 4.2, 4.1], "900 K": [3.8, 3.8, 3.8, 3.7]}, "highest_power_factor_over_relaxation_time_1e10_W_per_m_K2_s": {"300 K": 8.5, "600 K": 15, "900 K": 18}, "doping_at_that_power_factor_per_cm3": {"300 K": 6e+20, "600 K": 1e+21, "900 K": 1e+21}, "seebeck_coefficient_at_that_power_factor_microvolt_per_K": {"300 K": 157, "600 K": 182, "900 K": 216}, "gap_of_these_bands_eV": 4.4}, "structure": {"cell": {"a": 12.511, "b": 4.169, "c": 10.215, "beta": 122.77}, "sites": [["U", "4e", 0, 0.2255, 0.25], ["B", "8f", 0.1998, 0.3682, 0.7511], ["O", "8f", 0.0913, 0.2307, 0.4565], ["O", "8f", 0.1046, 0.2586, 0.7608], ["O", "8f", 0.1994, 0.3021, 0.233]], "relaxed_in": "r²SCAN+rVV10", "starting_structure": "a measured one from the Crystallography Open Database"}, "ground_state": {"method": "r²SCAN+rVV10", "program": "dft", "energy_above_hull_meV_per_atom": 0, "magnetic_order": "none"}, "notes_on_the_results": {"notes": ["Those differ slightly, which adds to the error of any difference between the runs, and can by itself fail a check.", "The bands are r²SCAN's, corrected by a fit to HSE06's own levels at 41 k-points. Near the edges the fit misses a point that is left out of it by about 2 meV, on average.", "The bands have a gap of 4.40 eV, against a gap of 2.40 eV in r²SCAN with spin–orbit coupling. HSE06 places f bands only roughly, so these results would be unreliable if the narrow f bands of U lay near a band edge, which this calculation doesn't tell.", "Within 0.3 eV of their top, the valence bands have maxima at Γ (one valley) and at the zone-boundary point k = (0, 0, 0.5) (one valley, 0.06 eV lower). Here k is in the reciprocal axes of the conventional cell. Valleys with a barrier of under 15 meV between them count as one. Where two bands cross, the interpolation can make the crossing look like a valley.", "The sums count the calculated bands' states within 1.2 eV of the band edges, with BoltzTraP2's limit on the Fermi function's argument (fd._FD_XMAX) set to 60. For the second set, our script finds the mean squared velocity at each energy in bins of 0.005 meV, on up to eight randomly shifted k-meshes.", "BoltzTraP2 interpolated the bands from 225 k-points that symmetry leaves distinct, and misses further points near the edges by about 1 meV. The crystal's lattice planes lie up to 8.6 Å apart, so each k-point near a band edge was put on a line of 16 across the zone, at right angles to those planes. As a check, the sums were repeated with lines of half as many, and with a Fourier series that is smoother from one line to the next, each time with other random shifts. That changes the given tables of Seebeck coefficients and conductivities by 4% or less, with a coefficient's size taken as at least 86 μV/K and at most 500.", "The highest power factor is sought among the dopings of 10¹⁷ to 10²¹ per cm³ that give the coefficient the carriers' own sign, and leave the Fermi level within 0.5 eV of the gap. At 600 and 900 K it is still rising at one of those limits."]}, "run_times": {"this_property": ["r²SCAN single point (18 atoms, 48 k-points): 14 s on 4 vCPUs (AMD EPYC).", "r²SCAN single point (18 atoms, 180 k-points): 10 s on 16 vCPUs (AMD EPYC).", "r²SCAN single point with band energies (18 atoms, 48 k-points, bands at 90 k-points): 10 s on 16 vCPUs (AMD EPYC).", "r²SCAN single point with band energies (18 atoms, 48 k-points, bands at 28 k-points): 16 s on 4 vCPUs (AMD EPYC).", "r²SCAN+SOC single point with band energies, 4 runs (18 atoms, 48 k-points): from 11 s (bands at 11 k-points) to 26 s (bands at 64 k-points) on 16 vCPUs (AMD EPYC), summing to 68 s.", "Gaussian-process model of a hybrid's correction to the bands, 3 runs: 1 s each on 4 vCPUs (AMD EPYC), summing to 3 s.", "HSE06+SOC single point with band energies, 2 runs (18 atoms, 24 k-points, light settings): 9.7 min (bands at 12 k-points) and 12 min (bands at 18 k-points) on 16 vCPUs (AMD EPYC).", "r²SCAN+SOC single point with band energies, 2 runs (18 atoms, 48 k-points, bands at 80 k-points): 2.7 to 2.9 min each on 16 vCPUs (Intel Xeon).", "BoltzTraP2, band interpolation and Boltzmann transport, 3 runs (18 atoms, 16 bands): from 24 s to 36 s (both of those: 225 irreducible k-points) on 4 vCPUs (AMD EPYC), summing to 87 s.", "BoltzTraP2, band interpolation and search for valleys (18 atoms, 16 bands, 71 irreducible k-points): 3 s on 4 vCPUs (AMD EPYC).", "Together these used 7.7 vCPU-hours."]}}